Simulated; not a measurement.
{"formula": "K3NdBi2Se6", "space_group": "C2/m", "property": "relaxed structure and formation energy", "method": {"name": "r²SCAN+rVV10", "program": "Our DFT code, and our DFT code for spin–orbit coupling"}, "notes": ["A learned potential took the relaxation's first steps, and DFT finished it. No distortion of lower symmetry was looked for, except any that an order of spins or orbitals brings, so the crystal may be unstable against one.", "The values with spin–orbit coupling rest on a further run, with no atom moved. All the others leave it out. In our tests on four compounds of Pb, formation energies lay 0.12 eV per atom below measured enthalpies on average without the coupling, and 0.03 below with it.", "The hull is built from a list of measured and predicted phases of these elements, in the same method. Most of those were relaxed by a learned potential and then loosely by DFT, which in a few left the potential's cell as it was.", "A label such as K1 counts that element's sites, in the structure's order.", "The formation energy is relative to bcc K, double hcp Nd, rhombohedral Bi and trigonal Se.", "Our list of phases has no other structure of this formula, so none was compared.", "Nd is calculated as trivalent, with its 4f electrons held in the core, so their moment and levels are left out. Its PAW file is pslibrary's, regenerated with an added f projector that was set by agreement with VASP.", "Without spin–orbit coupling, the gap in r²SCAN+rVV10 of a compound of Pb, Bi or Po can be far wider than the real one, as it is in PbTe and Bi₂Te₃.", "With spin–orbit coupling a gap in r²SCAN+rVV10 is usually too narrow, so it needn't be nearer the real one than the gap without."], "structure": {"cell": {"a": 7.417, "b": 12.848, "c": 7.985, "beta": 108.03}, "sites": [["K", "2a", 0, 0, 0], ["K", "4g", 0, 0.3325, 0], ["Nd", "2d", 0, 0.5, 0.5], ["Bi", "4h", 0, 0.1666, 0.5], ["Se", "4i", 0.2368, 0, 0.7154], ["Se", "8j", 0.239, 0.3325, 0.715]], "relaxed_in": "r²SCAN+rVV10", "before_relaxation": {"source": "a calculated one from the Alexandria database", "space_group": "C2/m", "cell": {"a": 7.507, "b": 13.003, "c": 8.124, "beta": 107.94}, "sites": [["K", "2a", 0, 0, 0], ["K", "4g", 0, 0.3318, 0], ["Nd", "2d", 0, 0.5, 0.5], ["Bi", "4h", 0, 0.1665, 0.5], ["Se", "4i", 0.2365, 0, 0.7122], ["Se", "8j", 0.2376, 0.3328, 0.7115]]}}, "values": {"formation_energy_eV_per_atom": -1.297, "energy_above_hull_meV_per_atom": 0, "band_gap_eV": 2.32, "gap_is_direct": false, "least_direct_gap_eV": 2.39, "density_g_per_cm3": 5.29, "volume_Å3_per_atom": 30.15, "magnetic_order_without_4f_moments": "none", "formation_energy_with_spin_orbit_eV_per_atom": -1.244, "band_gap_with_spin_orbit_eV": 1.71, "least_direct_gap_with_spin_orbit_eV": 1.79, "dimensions_of_bonding": 3, "is_polar": false, "nearest_neighbours_Å": {"Bi–Se": 2.96, "Nd–Se": 2.97, "K–Se": 3.27}, "neighbours": {"K1": "6 Se (2 at 3.27 and 4 at 3.29 Å) [KSe₆ octahedron, angles 81 to 99°]", "K2": "6 Se (2 at 3.27, 2 at 3.29 and 2 at 3.30 Å) [KSe₆ octahedron, angles 81 to 99°]", "Nd": "6 Se at 2.97 Å [NdSe₆ octahedron]", "Bi": "6 Se at 2.96 Å [BiSe₆ octahedron]", "Se1": "2 Bi at 2.96 Å, 1 Nd at 2.97 Å and 3 K (1 at 3.27 and 2 at 3.30 Å)", "Se2": "2 Bi at 2.96 Å, 1 Nd at 2.97 Å and 3 K (1 at 3.27 and 2 at 3.29 Å)"}, "lowest_mixture_of_other_formulas": [{"formula": "KBiSe2", "space_group": "R-3m", "share_of_atoms": 0.667, "formation_energy_eV_per_atom": -0.928}, {"formula": "KNdSe2", "space_group": "R-3m", "share_of_atoms": 0.333, "formation_energy_eV_per_atom": -2.036, "structure_is_by_analogy": true}], "energy_above_that_mixture_meV_per_atom": 0}, "notes_on_the_results": {"notes": ["Through its 6 Se, Nd shares edges with 6 Bi. Through its 6 Se, Bi shares edges with 3 Nd and 3 Bi. That count leaves out K.", "Formation energies here have false steps from one lanthanide to the next. The energy above the hull mostly cancels these steps. These calculations overstate the lanthanides' contraction. In our r²SCAN tests against measured cells, insulators' volumes were typically 2% too large with Pr or Nd and 1 to 2% too small with Dy to Tm, against 0.5% too large with Y, La or Lu.", "No moments survive from a start with parallel spins.", "The band gap is indirect, from the zone-boundary point k = (0, 1, 0) to the zone-boundary point k = (0, 0, 0.5). The least direct gap lies at the zone-boundary point k = (0, 0, 0.5). Here k is in the reciprocal axes of the conventional cell.", "The earlier builds can't add it with PAW files that hold 4f electrons in the core. The two runs' gaps are 1.71 eV with the coupling and 2.33 eV without it, and the gap that is given adds that change to the ground state's own."], "on_the_method": {"known_error": "On compounds with a large volume per atom in our tests, it missed measured formation enthalpies by 0.06 eV per atom and volumes by 1.7% on average. Its competing phases and elements may have used any of our builds. Put on one zero, their energies agreed within 0.13 meV per atom in nine of ten, but about one magnetic run in fifty ended in another state."}}, "run_times": {"relaxation_and_ground_state": ["The learned potential PET-OMat, first guess at the structure, which DFT may not use (12 atoms): 10 s on 4 vCPUs (AMD EPYC).", "Our DFT code, r²SCAN+rVV10 single point (12 atoms, 3×3×3 k-mesh, spin-polarised): 29 s on 4 vCPUs (Intel Xeon).", "Our DFT code, r²SCAN+rVV10 single point (12 atoms, 108 k-points): 20 s on 16 vCPUs (Intel Xeon).", "Our DFT code, r²SCAN+rVV10 relaxation (12 atoms, 3×3×3 k-mesh, 5 steps): 19 s on 16 vCPUs (Intel Xeon).", "Our DFT code, r²SCAN+rVV10 single point with band energies, 2 runs (12 atoms, 3×3×3 k-mesh): 10 s (bands at 32 k-points) and 12 s (bands at 69 k-points) on 16 vCPUs (Intel Xeon).", "Our DFT code, r²SCAN+rVV10 single point with band energies (12 atoms, 3×3×3 k-mesh, bands at 10 k-points): 18 s on 4 vCPUs (Intel Xeon).", "Our DFT code, r²SCAN+rVV10+SOC single point with band energies (12 atoms, 3×3×3 k-mesh, bands at 10 k-points, with a search for the band edges over many further k-points): 94 s on 4 vCPUs (Intel Xeon).", "Together these used 26 vCPU-minutes."]}}